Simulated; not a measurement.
{"formula": "Th2MgRuTl", "space_group": "P2_1/m", "property": "orbital make-up of the electronic states", "method": {"name": "r²SCAN, with Löwdin's projections of the states", "program": "our DFT code", "known_error": "In our tests on 61 crystals, our DFT code and VASP agreed within 0.05 eV on a centre and 1 point on a share nine times in ten, but another choice of orbitals often changes a share by 10 to 60% of itself, and typically moves a centre by 0.1 eV, or by 0.3 for an early metal's d and 0.7 for a metal's p."}, "notes": ["Our DFT code projects the states on free atoms' orbitals, made orthogonal by Löwdin's method, and our own script averages over energy, so counts and shares are approximate.", "A shell's centre is the mean energy of the middle 80% of its filled states, over all its element's atoms, and its marks are the means around their 10% and 90% points. Its count includes its share of the bonds, so a formally empty shell has one too.", "Energies are from the Fermi level, and states are counted down to −12 eV, or −17 for Th 6d, Tl 6s and Tl 6p. A shell may have gaps between its marks, so its centre is a mean and needn't be a level. Weight in a distant band can pull a mark far out, and the centre too.", "Densities of states are of both spins, and are converged to about 5%, except beside narrow peaks and in dips. Those at the Fermi level are averaged over about 0.1 eV, so beside a steep edge they take in its tail.", "The rest of the states lies in shells that aren't named, such as most elements' outer s, or in no orbital, as between the atoms. Most metals' empty p shells aren't projected on, so their neighbours' counts and shares take in part of that weight.", "The d shell of Th is wide enough to take in part of the neighbours' states, so its weight in the filled states and at the Fermi level can be too high.", "The f shell of Th is empty in the free atom, so its count is mixed in from other states, and its weight in the filled states and at the Fermi level depends much on the projection.", "These states are calculated without spin–orbit coupling, which would split Th 5f, Th 6d and Tl 6p."], "structure": {"cell": {"a": 8.241, "b": 4.036, "c": 8.371, "beta": 108.1}, "sites": [["Th", "2e", 0.0115, 0.25, 0.2304], ["Th", "2e", 0.6596, 0.25, 0.4104], ["Mg", "2e", 0.3525, 0.25, 0.9326], ["Ru", "2e", 0.1181, 0.25, 0.6179], ["Tl", "2e", 0.6846, 0.25, 0.8239]], "relaxed_in": "r²SCAN", "starting_structure": "a calculated one from the Alexandria database"}, "values": {"filled_shells": {"Th 6d": {"electrons_per_atom": 2.8, "centre_eV": -2.13, "lower_mark_eV": -4.4, "upper_mark_eV": -0.4}, "Th 5f": {"electrons_per_atom": 0.5, "centre_eV": -1.71, "lower_mark_eV": -3.4, "upper_mark_eV": -0.3}, "Ru 4d": {"electrons_per_atom": 7.3, "centre_eV": -2.53, "lower_mark_eV": -3.6, "upper_mark_eV": -1.2}, "Tl 6s": {"electrons_per_atom": 1.5, "centre_eV": -6.96, "lower_mark_eV": -7.9, "upper_mark_eV": -3.5}, "Tl 6p": {"electrons_per_atom": 2.6, "centre_eV": -1.82, "lower_mark_eV": -4.0, "upper_mark_eV": -0.5}}, "states_at_the_fermi_level_per_eV_per_atom": 0.59, "mean_states_per_eV_per_atom_in_ranges_from_the_fermi_level": {"−1.5 to 0 eV": 0.75, "−0.3 to 0 eV": 0.57, "0 to 0.3 eV": 0.76, "0 to 1.5 eV": 0.91}, "shares_at_the_fermi_level_percent": {"Th 6d": 49, "Tl 6p": 14, "Th 5f": 13, "Ru 4d": 8, "Tl 6s": 1, "the rest": 15}, "states_at_the_fermi_level_per_eV_per_atom_of_its_element": {"Th 6d": 0.72, "Th 5f": 0.19, "Ru 4d": 0.25, "Tl 6s": 0.023, "Tl 6p": 0.42}}, "ground_state": {"method": "r²SCAN", "program": "our DFT code", "energy_above_hull_meV_per_atom": 0, "magnetic_order": "none"}, "notes_on_the_results": {"notes": ["Within 1.5 eV of the Fermi level the density of states, per eV and atom and averaged over about 0.1 eV, is highest (1.20) at the upper end of that range. Within 1.5 eV of the Fermi level it is lowest (0.48) at −0.10 eV."]}, "run_times": {"this_property": ["Our DFT code, r²SCAN single point with density of states (10 atoms, 225 k-points, 1,296-point k-mesh for the density of states): 32 s on 16 vCPUs (AMD EPYC)."]}}